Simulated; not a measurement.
{"defect": "Ga in place of Si", "place": "3.7 Å into the amorphous Si₃N₄ from interface 2, the N face, (000-1), of Al₀.₂₅Ga₀.₇₅N under Si₃N₄", "stack": "Si₃N₄ on the polar faces of Al₀.₂₅Ga₀.₇₅N", "series": ["Ga on the Si site of amorphous Si₃N₄ in a stack of Si₃N₄ on the polar faces of Al₀.₂₅Ga₀.₇₅N, by its depth at interface 2, the N face, (000-1), of Al₀.₂₅Ga₀.₇₅N under Si₃N₄"], "model": "The clean cell has 292 atoms and is 11.5 × 11.5 Å in the plane. It repeats 12 Å of Al₀.₂₅Ga₀.₇₅N and 11 Å of amorphous Si₃N₄, with no vacuum. In the plane the Al₀.₂₅Ga₀.₇₅N has r²SCAN's lattice constant of GaN (a = 3.184 Å). About a quarter of each plane's cations are Al, at random, but its band edges are an ordered alloy's. The film is one small network of about 3.0 g/cm³, which stands in for the glass. 10% of its atoms are H, which its band edges and permittivity leave out. Interface 1 has ten Ga–N and three Al–N bonds to the film. Interface 2 has seven N–Si bonds to the film, with three threefold N atoms left unbonded to it. Both faces' bonding was chosen by counting electrons, to fill every bond and to offset the crystal's polarisation. In r²SCAN the highest filled level, which lies mostly on N in the film, is 0.5 eV over the channel's valence edge. The cell has one twofold N atom, five fourfold N atoms and one fivefold Si atom. The cell has the bonds of a model of Si₃N₄ on the polar faces of GaN. That is one of 48 networks that were annealed by switching bonds under a model of springs, with 21 H atoms on chosen sorts of site. The learned potential PET-MAD relaxed the lowest, and r²SCAN chose among eight for a low energy, a clean gap, a small field in the channel and a usual density. The cell was aged until 47 anneals and pushes with PET-MAD proposed nothing that r²SCAN put 0.01 eV lower. r²SCAN then relaxed its atoms and its period. A real interface has many local structures, and this is only one.", "method": "Plane-wave PAW DFT in our DFT code, with waves that fade out about a cutoff of 510 eV and end at 561, the one k-point (¼, ¼, ¼) and 0.01 eV of Gaussian smearing. The meta-GGA r²SCAN and the screened hybrid HSE06 each relaxed all the atoms, at a fixed lattice. The learned potential PET-MAD, which knows no charge, relaxed 81 starts near this site and proposed 23 forms. Rough neutral single points, and then the relaxed states' orbitals, suggested which charges could be stable with the Fermi level between about 0.4 and 5.1 eV on HSE06's scale below. No charge past ±4 was tried, nor past ±2 in a cell that differs from the clean one only by an O atom or an added H. r²SCAN relaxed the likeliest forms, and some that were built by rule, with the charge +4, +3, +2, +1, 0 or −1. In each charge that it held, it also relaxed any new form among the lowest two that another learned potential found from those forms and 32 or more distortions. That search had two rounds, whose starts and forms are counted together, repeats included. The second had more and other distortions, and handed up to twice as many forms to r²SCAN. HSE06 relaxed the lowest of them and further starts, with the charge −1. Each charge's lowest state was then solved again, in every functional, with a free spin and a search for lower electronic states. A charge counts only if it stays at the defect. Its periodic images are removed by this study's own solution of Komsa and Pasquarello's model, with a Gaussian charge and a fitted dipole between layers of calculated permittivity, lined up at the far atoms. As a check, HSE06 relaxed each state again in a cell of twice the area, without that search. A layer's band edges are calculated apart, in the same functional on a k-mesh, and lined up by the potential at its inner atoms. They are the bulk material's, and lack a thin layer's confinement, though a monolayer's are those of the lone sheet. A crystal's have r²SCAN's shift from spin–orbit coupling, which nothing else has, and a glass's lie in the tails of its bands. No energy has vibrations or temperature.", "known_errors": "Against 10 measured levels of dangling bonds at Si and SiC under SiO₂, HSE06 was 0.58 eV off on average (28% of the gap). That failed our check, as it did no better between like cases than predicting no change. On Si its +1/0 levels were on average 0.31 eV too low (28%), and its 0/−1 levels 0.13 eV too high (12%). On SiC those of a C adatom over a second-layer C, which may not be the measured centre, were 2.01 eV too high (62%). On the hollow site, which was tried afterwards, its +1/0 level was 0.43 eV too low (13%), and its 0/−1 level 0.92 eV too high (28%). Against 46 measured levels of main-group defects in bulk crystals, placed in the middle of such stacks' channels, HSE06 gave a value for 43, and was 0.13 eV off on average (7% of the gap). That missed our marks, but beat predicting no change between like cases. Against 24 measured levels of transition metals placed likewise, HSE06 was 0.18 eV off on average (13% of the gap). That passed our check. Against 9 measured levels in insulators, which are less surely assigned, HSE06 gave a value for 7, and was 0.54 eV off on average (8% of the insulator's calculated gap), mostly too low. That missed our marks, but beat predicting no change between like cases. Against 36 measured valence offsets at insulators, HSE06 was 0.73 eV off on average (36% of their size), mostly too low. That missed our marks, but beat predicting no change between like cases. HSE06's isotropic hyperfine couplings were a median of 22% from 9 measured ones. That missed our marks, but beat predicting no change between like cases. This stack's HSE06 barrier for holes from Al₀.₂₅Ga₀.₇₅N into amorphous Si₃N₄, at its (0001) face, is 0.83 eV (19% of the latter layer's calculated gap) under one laboratory's measurement. This stack's HSE06 barrier for electrons from Al₀.₂₅Ga₀.₇₅N into amorphous Si₃N₄, at its (0001) face, is 0.70 eV (94%) over one laboratory's measurement. At the nitride's K centre (a dangling bond on Si with three N behind it), HSE06 had the neutral's spin on that Si, as measured, at 6 of 6 sites, and the measured negative U at 2 of 6 sites (with no value at 1). The mean of its two levels was 1.22 eV too low (27% of the gap). This is no independent check. A 4×4 k-mesh moved r²SCAN's formation energies of seven defects by up to 0.03 eV (about 1%) in a stack on Si that is 12 Å wide, and a Si vacancy's by 0.18 eV (about 5%) in one of 11 Å. The search for forms had one round unless the method says two, and it can miss a lower one, above all in a glass. After one round, a harder search put some charge over 0.1 eV lower in r²SCAN in 18 of 70 random defects, by 0.55 eV on average (19% of those formation energies) and up to 1.3. After two, a third round did so in 8 of 50 others, by 0.47 eV on average (23% of those formation energies) and up to 1.0. A state with fewer than two unpaired electrons had our DFT code's light search for lower electronic states, and its standard one lowered none of 180 such states. In 139 defects, VASP's r²SCAN levels on the same structures differed by 0.02 eV on average (0.8% of the first layer's HSE06 gap).", "notes": ["Other charges were tried only in r²SCAN, which gave none that HSE06 took up. This cell can't show a shallow level.", "In HSE06 the valence band of amorphous Si₃N₄ reaches into the gap of Al₀.₂₅Ga₀.₇₅N, to 0.64 eV, so a level or a Fermi level under that lies in that band."], "conventions": "Edges, levels and orbitals count from each functional's own valence edge of Al₀.₂₅Ga₀.₇₅N, where that layer comes nearest to the defect. A formation energy has the Fermi level there, and exchanges atoms with α-Ga and Si. A solid element has its r²SCAN structure, a dense k-mesh, and no spin unless it's Cr, Mn, Fe, Co or Ni. A hybrid's energy for a metal is a doubtful zero, as the program often warned there of an unstable state, and its search lowered Co and Ni by 0.1 to 0.3 eV an atom. Atoms keep their numbers in the clean stack. The near atoms' places count from the defect's centre, with z across the layers. Each is at its periodic image nearest that, so a bond may cross the cell's edge. An IAO charge is an atom's charge in our DFT code's intrinsic atomic orbitals.", "the_site_in_the_clean_stack_in_HSE06": {"atoms": [{"atom": "Si227", "bonds_angstrom": ["N 1.785", "N 1.816", "N 1.818", "N 1.827"], "bond_angles_degrees": [93.7, 100.3, 111.8, 114.7, 116.5, 118.0], "iao_charge": 1.44}]}, "band_edges_eV": {"HSE06": {"Al₀.₂₅Ga₀.₇₅N": {"valence": 0.0, "conduction": 3.72}, "amorphous Si₃N₄": {"valence": 0.64, "conduction": 5.08}}, "HISS": {"Al₀.₂₅Ga₀.₇₅N": {"valence": 0.0, "conduction": 4.6}, "amorphous Si₃N₄": {"valence": 0.58, "conduction": 5.86}}, "TASK": {"Al₀.₂₅Ga₀.₇₅N": {"valence": 0.0, "conduction": 3.68}, "amorphous Si₃N₄": {"valence": 0.73, "conduction": 5.24}}, "r²SCAN": {"Al₀.₂₅Ga₀.₇₅N": {"valence": 0.0, "conduction": 2.9}, "amorphous Si₃N₄": {"valence": 0.71, "conduction": 4.26}}, "G₀W₀ from HSE06, in the bulk crystal, on HSE06's scale, with no like correction to the defect's levels": {"known_error": "G₀W₀'s edges aren't shown to be better than the hybrids'. It has no vertex terms or vibrations, its gap of Si is 1.41 eV, or 26% over the 1.12 measured at room temperature, and a start from r²SCAN made seven crystals' gaps 6 to 15% narrower.", "Al₀.₂₅Ga₀.₇₅N": {"valence": -0.83, "conduction": 3.66}}}, "lowest held charges as the Fermi level rises through the gap of Al₀.₂₅Ga₀.₇₅N": {"HSE06": ["−1"], "HISS": ["−1"], "TASK": ["−1"], "r²SCAN": ["−1"]}, "charge_states": [{"charge": "−1", "formation_energy_eV": {"HSE06": 3.01, "HISS": 3.18, "r²SCAN": 2.51}, "in_HSE06": {"net_spin_moment_mu_B": 0, "atoms": [{"atom": "Ga293", "bonds_angstrom": {"N273": 1.907, "N271": 1.922, "N288": 1.996}, "bond_angles_degrees": [114.6, 122.4, 122.8], "iao_charge": 0.91}, {"atom": "N175", "bonds_angstrom": {"H176": 1.004, "Si209": 1.633}, "bond_angles_degrees": [119.6], "iao_charge": -1.12, "iao_charge_in_the_clean_stack": -0.99}, {"atom": "Si224", "bonds_angstrom": {"N245": 1.711, "N288": 1.722, "N265": 1.752, "N239": 1.831}, "bond_angles_degrees": [99.8, 100.6, 104.0, 105.7, 114.9, 132.1], "iao_charge": 1.45, "iao_charge_in_the_clean_stack": 1.43}], "new_bonds_angstrom": {"Si224–N239": 1.83, "N271–Ga293": 1.92, "N273–Ga293": 1.91, "N288–Ga293": 2.0}, "broken_bonds_angstrom": {"N175–Si224": 4.09}, "largest_move_of_a_host_atom_angstrom": {"within 5 Å": 1.28, "beyond": 0.37}, "included_correction_for_periodic_images_eV": 0.08, "near_atoms_angstrom": {"Ga293": [0.0, 0.0, 0.0], "N273": [1.21, -1.47, 0.01], "N271": [0.6, 1.83, 0.02], "N288": [-1.98, -0.23, 0.08], "N239": [-0.74, 0.64, -2.18], "H168": [1.11, -0.15, 2.32], "Si224": [-2.22, 0.96, -1.14], "Si212": [2.2, 1.97, -0.5], "N283": [-0.9, -2.15, -2.0], "Si195": [0.62, -2.97, 0.58], "N252": [3.21, 0.7, 0.04], "Si234": [-1.02, -0.81, -3.05], "H166": [2.48, -0.17, -2.32], "Si167": [1.42, -1.55, 2.72], "N259": [0.15, -2.64, 2.2], "Si190": [-3.27, -1.42, 0.49], "Si189": [2.8, -2.26, 0.25], "N265": [-2.21, 2.71, -1.1], "N245": [-3.71, 0.52, -1.86], "H176": [-4.17, 2.04, 1.56], "N175": [-4.05, 1.6, 2.46], "Si209": [-4.66, 0.11, 2.73]}}, "change of HSE06's formation energy in a cell of twice the area, eV": 0.0, "higher_forms_without_the_electronic_search": {"r²SCAN": [{"eV_higher": 0.34, "net_spin_moment_mu_B": 0, "new_bonds_angstrom": {"N239–Ga293": 1.97, "N271–Ga293": 1.97, "N273–Ga293": 1.97, "N288–Ga293": 1.99}}, {"eV_higher": 1.09, "net_spin_moment_mu_B": 0, "new_bonds_angstrom": {"N7–Si167": 1.95, "H168–Ga293": 1.56, "Si224–N239": 1.79, "N271–Ga293": 1.98, "N273–Ga293": 2.03, "N288–Ga293": 2.1}, "broken_bonds_angstrom": {"Si167–H168": 3.39, "N175–Si224": 4.13}}]}}], "to_add_to_HSE06's_formation_energies_eV": {"with Si from amorphous Si₃N₄ that is in equilibrium with the element N": -2.1}, "charges_tried_and_not_held": {"r²SCAN": {"+4": "a hole lay in the stack's own filled states, wholly or in part", "+3": "a hole lay in the stack's own filled states, wholly or in part", "+2": "a hole lay in the stack's own filled states, wholly or in part", "+1": "the charge or a change of bonds went elsewhere in the stack", "0": "a hole lay in the stack's own filled states, wholly or in part"}}, "agreement_of_the_functionals": {"formation_energies_of_one_sign": "1 of 1"}, "run_times": ["r²SCAN relaxation in our DFT code (292 atoms): 58 s on 16 vCPUs (AMD EPYC).", "search of the defect's forms with the learned potential PET-MAD, 2 runs (292 atoms): 258 to 596 s each on 16 vCPUs (AMD EPYC).", "r²SCAN single point with a search for lower states in our DFT code (292 atoms): 137 s on 16 vCPUs (AMD EPYC).", "r²SCAN rough single points on the proposed forms in our DFT code, 6 runs (292 atoms): 97 to 153 s each on 16 vCPUs (AMD EPYC, AMD EPYC 9755, Intel Xeon 6975P-C).", "r²SCAN relaxation in our DFT code, 21 runs (292 atoms): 11 to 35 s each on one H100.", "relaxations with a learned potential, and not DFT, 2 runs (292 atoms): 8 to 15 s each on one shared H100.", "r²SCAN single point with a search for lower states in our DFT code, 2 runs (292 atoms): 12 to 17 s each on one H100.", "HSE06 relaxation in our DFT code (292 atoms): 342 s on 16 vCPUs (AMD EPYC).", "HSE06 single point with a search for lower states in our DFT code (292 atoms): 37 s on one H200.", "HSE06 relaxation in our DFT code, 2 runs (292 to 584 atoms): 18 to 49 s each on one H100.", "HSE06 single point with a search for lower states in our DFT code (292 atoms): 41 s on one H100.", "HISS single point with a search for lower states in our DFT code (292 atoms): 74 s on one H100.", "HISS single point with a search for lower states in our DFT code (292 atoms): 59 s on one H200.", "TASK single point with a search for lower states in our DFT code (292 atoms): 28 s on one H100.", "TASK single point with a search for lower states in our DFT code (292 atoms): 134 s on 16 vCPUs (AMD EPYC).", "HSE06 relaxation in our DFT code (584 atoms): 32 s on one H200."]}